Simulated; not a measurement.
{"formula": "Y3AlS6", "space_group": "Cmc2_1", "property": "large polarons", "method": {"name": "r²SCAN, by Fröhlich's model and Feynman's solution of it, from the band masses, the Born charges and the vibrations at Γ", "program": "dft", "known_error": "In our tests on six simple semiconductors and halides, the electrons' coupling lay within 20% of the value that follows from measurements in five (listed by Devreese, arXiv:cond-mat/0004497) and was half of it in CuCl (whose measured phonon we took from memory), and holes, edges of d or f bands and compounds of Pb, Bi or Po weren't tested."}, "notes": ["Masses are in electron masses, at the polar phonons' energy from each band edge, and α is the Fröhlich coupling. The model leaves out short-range forces, which can trap a carrier whatever its α.", "Here k is in the reciprocal vectors of the cell that is given.", "The remaining notes are on the crystal's structure and ground state.", "The gap in r²SCAN is typically 20 to 30% too narrow, by our tests."], "structure": {"cell": {"a": 10.691, "b": 13.279, "c": 6.44}, "sites": [["Y", "4a", 0, 0.0988, 0], ["Y", "8b", 0.1846, 0.3997, 0.0864], ["Al", "4a", 0, 0.2995, 0.6271], ["S", "4a", 0, 0.2837, 0.2795], ["S", "4a", 0, 0.4575, 0.7654], ["S", "8b", 0.1627, 0.0296, 0.2924], ["S", "8b", 0.1635, 0.2333, 0.7988]], "relaxed_in": "r²SCAN", "starting_structure": "a calculated one from the Alexandria database"}, "values": {"electron_frohlich_coupling": 1.78, "electron_polaron_binding_meV": 72, "electron_polaron_mass_m_e": 1.2, "hole_frohlich_coupling": null, "hole_polaron_binding_meV": null, "hole_polaron_mass_m_e": null, "mean_longitudinal_polar_phonon_meV": 40}, "ground_state": {"method": "r²SCAN", "program": "dft", "energy_above_hull_meV_per_atom": 0, "magnetic_order": "none"}, "notes_on_the_results": {"notes": ["ε∞ is 5.68 and ε₀ is 12.4, and 1/ε∞ − 1/ε₀, as a mean over directions, is 0.0955. The longitudinal polar modes that screen most lie between 26 and 58 meV.", "Electrons, at the zone-boundary point k = (0, 1, 0): the conductivity mass is 0.75, and α uses ⟨√m⟩² = 0.99. Summed over the polar modes, α is 1.78, and with a mean phonon of 40 meV the length √(ħ/2mω) is 9.8 Å. The polaron is bound by 72.3 meV, and its mass is 1.2. With the band's anisotropy, the coupling is taken to add to the polaron's mass as α = 2.45 would in a round band. By direction and band, the masses run from about 0.32 to 3.3 or more, so one mass stands for them only roughly. Another valley at a point near k = (0, 0, 0.36), 0.14 eV further from the gap, is left out.", "Holes, at the zone-boundary point k = (0, 1, 0): the conductivity mass is 1.2, and α uses ⟨√m⟩² = 2.6. Summed over the polar modes, α is 2.89, and with a mean phonon of 39 meV the length √(ħ/2mω) is 6.1 Å. The polaron is bound by 119 meV, and its mass is 3.1. With the band's anisotropy, the coupling is taken to add to the polaron's mass as α = 3.97 would in a round band. By direction and band, the masses run from about 0.56 to 18 or more, so one mass stands for them only roughly. None of these numbers for the holes counts as a value, since in r²SCAN another valley at Γ, or a flat stretch of the band, lies within 0.05 eV of their edge, and the model leaves that out."]}, "run_times": {"this_property": ["r²SCAN DFPT Γ-point phonons, permittivity and Born charges with their ground state (20 atoms, 48 k-points, further k-points of its own for the field's response): 93 s on 16 vCPUs (AMD EPYC).", "r²SCAN single point with band energies (20 atoms, 24 k-points, bands at 56 k-points): 25 s on 16 vCPUs (Intel Xeon).", "r²SCAN single point with band energies, 5 runs (20 atoms, 24 k-points): from 13 s (bands at 4 k-points) to 18 s (bands at 7 k-points) on 4 vCPUs (AMD EPYC), summing to 79 s.", "Together these used 37 vCPU-minutes."]}}